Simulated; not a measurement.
{"formula": "Y6AgS4", "space_group": "Cmcm", "property": "plasma frequency and Fermi velocity", "method": {"name": "r²SCAN", "program": "The DFT code and BoltzTraP2 26.3.1", "known_error": "In our tests on 28 metals, its plasma frequencies missed the measured ones by 13% in the median and were mostly too high, most of all in the magnets Fe and FeSn, at 1.7 and 2.6 times the measured."}, "notes": ["BoltzTraP2 interpolated the bands from 1460 irreducible k-points. The sums over the Fermi surface are at 300 K, without spin–orbit coupling. The plasma frequency is Drude's, unscreened. All electrons are taken to have one mean free path λ, which isn't calculated. Correlations that make electrons heavier are left out."], "values": {"plasma_frequency_eV": 2.61, "rms_fermi_velocity_1e5_m_per_s": 3.48, "resistivity_times_mean_free_path_1e-16_ohm_m2": 28.0, "lowest_plasma_frequency_eV": 1.88, "highest_plasma_frequency_eV": 3.06, "resistivity_times_mean_free_path_along_best_axis_1e-16_ohm_m2": 20.9, "resistivity_times_mean_free_path_along_worst_axis_1e-16_ohm_m2": 40.9}, "structure": {"cell": {"a": 3.915, "b": 12.893, "c": 20.224}, "sites": [["Ag", "4c", 0, 0.1607, 0.25], ["Y", "4a", 0, 0, 0], ["Y", "4c", 0, 0.8365, 0.25], ["Y", "8f", 0, 0.2732, 0.086], ["Y", "8f", 0, 0.4532, 0.6616], ["S", "8f", 0, 0.0898, 0.622], ["S", "8f", 0, 0.3612, 0.5389]], "relaxed_in": "r²SCAN", "starting_structure": "a calculated one from the Alexandria database"}, "ground_state": {"method": "r²SCAN", "program": "dft", "energy_above_hull_meV_per_atom": 0, "magnetic_order": "none"}, "notes_on_the_results": {"notes": ["The plasma frequency is 3.06 eV along a, 2.73 along b and 1.88 along c, with a root mean square of 2.61. On their own k-mesh, these sums have 0.50 states per eV and atom at the Fermi level.", "The resistivity times λ is 20.9 × 10⁻¹⁶ Ω m² along a, 28.5 along b and 40.9 along c, with a harmonic mean of 28.0."]}, "run_times": {"this_property": ["r²SCAN single point with band energies, 10 runs (22 atoms, 80 k-points): from 18 s (bands at 44 k-points) to 1.8 min (bands at 730 k-points) on 16 vCPUs (AMD EPYC), summing to 11 min.", "BoltzTraP2, band interpolation and Boltzmann transport, 5 runs (22 atoms, 10 bands): from 2 s (44 irreducible k-points) to 17 s (1,460 irreducible k-points) on 4 vCPUs (AMD EPYC), summing to 30 s.", "Together these used 2.9 vCPU-hours."]}}